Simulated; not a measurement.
{"film": "amorphous MgSiO₃", "gas": "NH₃", "bond": "Mg–O", "reaction": "Mg–O + NH₃ → Mg–NH₂ + H–O", "method": "Plane-wave PAW DFT in VASP 6.6.1, at Γ, in fixed periodic cells with one molecule and no spin. The learned potential PET-MAD, with D3(BJ), proposed paths from each bond's roomiest sides, chose the bonds that DFT repeats, and chose the optimiser's steps. r²SCAN+rVV10 converged every minimum and saddle on its own forces at 400 eV, and relaxed down both sides of each saddle. Vibrations, and the energies that an outcome or a doubt quotes, are also at those settings. The other energies are single points at those structures, at 600 eV and with harder PAW datasets for most non-metals, in r²SCAN+rVV10, r²SCAN, rev-vdW-DF2 and PBE0-D3(BJ), of which the last three may prefer other structures. The top and the products were also tried as a triplet and with opposed spins, in r²SCAN+rVV10.", "cells": "The film is modelled by 5 periodic cells, with no surface, which were chosen from 8 for a low energy and a wide gap. They were quenched from the melt, with springs to keep hot anions from pairing: 5 by the learned potential NEP89, under 1 GPa, at a median of about 9 K/ps. The learned potential PET-MAD-S 1.6 then annealed each briefly and kept whichever of 210 or more local disturbances lowered it, and r²SCAN+rVV10 relaxed it to zero stress. This record uses 3 of them, with their atoms relaxed again in VASP.", "atoms_in_a_cell": {"Mg": 22, "O": 66, "Si": 22}, "check_against_measurements": "These reactions missed our check against the literature, which is thin, and covers only H₂O and H₂ at Si–O, Ge–O, Si–Si and Si–N. With zero-point energies, r²SCAN+rVV10's lowest energies of reaction were 0.5 to 1.6 eV under four measured enthalpies, in silica, a sodium silicate and amorphous silicon, with one sign right. That mean error of 1.1 eV, or 530% of their size, misses both our first mark of 35% and the looser 0.3 eV that replaced it. Looking afterwards, we found each measured value between our lowest and typical ones, so these quickly made cells' most strained bonds are probably weaker than those that such measurements see. Only two of three measured orders were right, as H₂ came out harder to free from silicon than from its nitride. Two barriers met their mark of 25% on average, which says little: H₂'s release from silicon was 36% too high, and SiO₂'s typical barrier for H₂O matched a value that a model only extrapolates from the growth of cracks.", "known_errors": "In 14 such reactions of small molecules, all four functionals put the top too low against CCSD(T), by 0.16 to 0.23 eV on average (12 to 18%). So their agreement doesn't bound the error, and a rate may be 10³ to 10⁴ times too high at 25 °C, though tunnelling would raise the true one. Their energies of reaction were 0.03 to 0.05 eV off (4 to 8%). At 26 bonds in films, none of them a sulphide or selenide, our second DFT code agreed in r²SCAN+rVV10 to about 0.01 eV (1 to 2%). So did a 2×2×2 mesh, but for In₂O₃ and silicon's Si–Si, where it was 0.05 to 0.08 eV higher (3 to 13%). The search can miss the molecule's lowest pose near a bond, which leaves a barrier too low. The rest is by the learned potential. In a cell twice as wide, tops moved by 0.05 eV on average (3%) and products by 0.08 eV (13%), mostly down. The choice of random bonds leaves a typical value unsure by about 0.2 eV (11% of a top, and 27% of an energy of reaction), and a lowest value depends on these cells' few most strained bonds. The search is less sure in a film with a metal. In three of six such cases, twice the effort found a top or products 0.3 to 0.4 eV lower (about half the lowest values' mean size). It moved medians by up to 0.4 eV (45% of their mean size) for H₂O, and by up to 1.9 eV (160%) for HBr in Al₂O₃, so a large molecule's typical values in a dense film mean little.", "definitions": "The molecule H–Y splits across one of the film's bonds M–X, to give M–Y and X–H. Here M is Mg, X is O, and Y is the molecule's N. At a metal, Y usually ends among several cations, of which M is only one and needn't be the nearest, so a film's different bonds can give much the same products. Energies over the free gas include the strain of making room in a cell of fixed volume, which a surface would spare, and which can outweigh the bonds' own energies in a dense film or for a large molecule. The molecule reacts alone, inside the film. A second molecule, a surface, a charge or a radical can lower the barrier greatly. Other reactions, as where H goes to an atom that isn't bonded to M, weren't searched, and may be easier or end lower. These products too may lie lower once they have moved further apart. The top is the path's highest saddle, and the barrier counts from the lowest minimum found before it, which is usually the intact molecule near the bond or bound to M. Its way through the film to that minimum isn't included, and may be the slower step. The potential also proposed other forms of the molecule and of the products near the path's two ends, and the ways between those and the path weren't followed. The energy of reaction is that of the products' lowest form found. Where the film relaxed lower once the gas was taken away, energies count from that. Rates are for one bond, by harmonic transition-state theory, with no tunnelling or back reaction. Only the molecule, M, X and X's own H vibrate, none more softly than 60 cm⁻¹. A prefactor goes with the barrier as given, and so holds the zero-point term. The rate at 1 bar is the rate once there times the chance that a molecule is there, in equilibrium with an ideal gas, and free energies have each gas at 1 bar. The film needn't last at these temperatures.", "search": "The cells have 313 such bonds. The potential searched 24 at random, and 24 more whose tops or products were their cell's lowest in a quicker look at the rest. At the random ones it found a saddle at 16, products that didn't last at 4, other bonds reacting too or instead at 2 and no path at 2. Those counts aren't DFT's.", "summary_eV": {"the lowest top over the free gas": {"r²SCAN+rVV10": -0.02, "r²SCAN": 0.27, "rev-vdW-DF2": 0.03, "PBE0-D3(BJ)": -0.02, "note": "M and X stay bonded."}, "the barrier at the bond with the lowest top": {"r²SCAN+rVV10": 1.2, "r²SCAN": 1.21, "rev-vdW-DF2": 1.16, "PBE0-D3(BJ)": 1.18, "note": "M and X stay bonded."}, "the lowest energy of reaction": {"r²SCAN+rVV10": -0.56, "r²SCAN": -0.27, "rev-vdW-DF2": -0.48, "PBE0-D3(BJ)": -0.55, "note": "M and X stay bonded."}, "a typical top over the free gas": {"r²SCAN+rVV10": 2.13, "r²SCAN": 2.43, "rev-vdW-DF2": 2.25, "PBE0-D3(BJ)": 2.1, "note": "It's over 3 bonds. M and X stay bonded at 1 of them. A doubt at one of them: The path's own end is only 0.07 eV under its top, so the way on to the products' lowest form may pass higher. A doubt at one of them: The path's own end is only 0.09 eV under its top, so the way on to the products' lowest form may pass higher."}, "a typical barrier": {"note": "None is given at a metal, where it would mostly measure dragging a bound molecule from another cation to a crowded bond."}, "a typical energy of reaction": {"r²SCAN+rVV10": 1.56, "r²SCAN": 1.87, "rev-vdW-DF2": 1.67, "PBE0-D3(BJ)": 1.55, "note": "It's over 3 bonds. M and X stay bonded at 1 of them."}}, "methods_agree_on": {"the sign of the lowest energy of reaction": true, "the sign of a typical energy of reaction": true, "the order of the bonds' tops": true, "the order of their energies of reaction": true}, "bonds": [{"cell": 1, "atoms_M_and_X": [6, 59], "chosen_for": "being typical", "outcome": "The path has one saddle. The barrier counts from another minimum of the molecule's, which lies 0.45 eV under the path's start. The molecule rests on another atom than M, and the barrier includes its move from there, where it may split more easily. The products' lowest form is 0.61 eV under the path's own end. M and X are still bonded at the path's end, so any barrier to their parting isn't included.", "over_the_free_gas_and_the_bare_film_eV": {"before the top": {"r²SCAN+rVV10": -0.98, "r²SCAN": -0.7, "rev-vdW-DF2": -0.73, "PBE0-D3(BJ)": -1.05}, "top": {"r²SCAN+rVV10": 1.92, "r²SCAN": 2.21, "rev-vdW-DF2": 2.01, "PBE0-D3(BJ)": 1.92}, "products": {"r²SCAN+rVV10": 1.19, "r²SCAN": 1.51, "rev-vdW-DF2": 1.25, "PBE0-D3(BJ)": 1.22}}, "barrier_eV": {"r²SCAN+rVV10": 2.9, "r²SCAN": 2.91, "rev-vdW-DF2": 2.75, "PBE0-D3(BJ)": 2.97}, "r²SCAN+rVV10": {"zero-point_energies_to_add_eV": {"before the top": 0.13, "top": -0.04, "products": 0.1}, "top's_imaginary_wavenumber_with_the_rest_of_the_film_held_per_cm": 356, "bare_film": {"M's_neighbours_Å": "O 2.11, O 2.12, O 2.19, O 2.23, O 2.29, O 2.36", "X's_neighbours_Å": "Si 1.64, Mg 1.94, Mg 1.98, Mg 2.19", "angles_at_X_from_M_degrees": [90, 90, 99], "distances_Å": {"M–X": 2.19}, "Bader_charges": {"M": 1.73, "X": -1.65}, "gap_at_Γ_eV": {"r²SCAN+rVV10": 4.46, "PBE0-D3(BJ)": 6.43}}, "before the top": {"distances_Å": {"M–X": 2.21, "M–Y": 3.51, "Y–H": 1.02, "X–H": 4.15}, "Bader_charges": {"M": 1.73, "X": -1.64, "Y": -1.41, "H": 0.44}, "Y's_neighbours_Å": "H 1.02, H 1.03, H 1.03, Mg 2.11", "other_bonds_changed": {"made": {"Mg–O": 1, "Mg–N(Y)": 1}, "parted": {"Mg–O": 2}}, "gap_at_Γ_eV": {"r²SCAN+rVV10": 4.73, "PBE0-D3(BJ)": 6.68}}, "top": {"distances_Å": {"M–X": 2.33, "M–Y": 2.14, "Y–H": 2.47, "X–H": 1.17}, "Bader_charges": {"M": 1.69, "X": -1.57, "Y": -1.5, "H": 0.63}, "other_bonds_changed": {"made": {"Mg–O": 3, "Mg–N(Y)": 1}, "parted": {"Mg(M)–O": 1, "Mg–O": 1}}, "gap_at_Γ_eV": {"r²SCAN+rVV10": 3.73, "PBE0-D3(BJ)": 5.59}}, "products": {"distances_Å": {"M–X": 3.54, "M–Y": 2.08, "Y–H": 4.88, "X–H": 0.98}, "Bader_charges": {"M": 1.71, "X": -1.5, "Y": -1.55, "H": 0.64}, "Y's_neighbours_Å": "H 1.02, H 1.02, Mg 2.06, Mg 2.08", "other_bonds_changed": {"made": {"Mg–O": 3, "Mg(M)–O": 1, "Mg–N(Y)": 1}, "parted": {"Mg(M)–O": 1}}, "gap_at_Γ_eV": {"r²SCAN+rVV10": 3.45, "PBE0-D3(BJ)": 5.29}}, "atoms_about_M_at_the_top_Å": "Mg(M) 0.00 0.00 0.00; O 0.98 1.44 -0.99; O 0.92 -1.87 0.03; O -1.26 -0.33 -1.62; N(Y) 0.96 0.90 1.69; H(H) -1.38 1.41 1.08; O(X) -1.35 1.89 0.02; O -1.14 -1.88 1.32; H 1.60 1.59 1.29; H 1.61 0.19 2.04; Si 0.01 2.72 -0.64; O -1.76 0.96 2.24; Mg -2.59 1.14 -1.44; O -3.66 0.54 0.07; Mg -0.05 1.30 3.52; O -0.33 3.16 -2.15; O 0.32 3.89 0.40; Mg -3.14 2.29 1.37; O 0.75 -0.39 4.07; Si -2.98 0.26 3.11; O -2.35 3.97 2.01", "rates": {"25 °C": {"log10_prefactor_per_s": 15.7, "log10_rate_once_there_per_s": -33.3, "log10_rate_at_1_bar_per_s": -33.3, "its_range_over_the_methods": [-34.6, -30.8], "free_energy_of_reaction_eV": 1.75}, "400 °C": {"log10_prefactor_per_s": 14.2, "log10_rate_once_there_per_s": -7.4, "log10_rate_at_1_bar_per_s": -9.3, "its_range_over_the_methods": [-11.5, -9.3], "free_energy_of_reaction_eV": 2.38}, "900 °C": {"log10_prefactor_per_s": 13.9, "log10_rate_once_there_per_s": 1.4, "log10_rate_at_1_bar_per_s": -3.1, "its_range_over_the_methods": [-4.3, -3.1], "free_energy_of_reaction_eV": 3.16}}}, "doubts": ["Some of these results are doubtful; see the notes after them."], "notes_on_the_results": {"doubts": ["The path's own end is only 0.07 eV under its top, so the way on to the products' lowest form may pass higher."]}}, {"cell": 1, "atoms_M_and_X": [19, 36], "chosen_for": "a low top", "outcome": "The path has one saddle. The barrier counts from another minimum of the molecule's, which lies 0.14 eV under the path's start. M and X stay bonded in the products.", "over_the_free_gas_and_the_bare_film_eV": {"before the top": {"r²SCAN+rVV10": -0.98, "r²SCAN": -0.7, "rev-vdW-DF2": -0.73, "PBE0-D3(BJ)": -1.05}, "top": {"r²SCAN+rVV10": 0.52, "r²SCAN": 0.79, "rev-vdW-DF2": 0.87, "PBE0-D3(BJ)": 0.4}, "products": {"r²SCAN+rVV10": -0.24, "r²SCAN": 0.03, "rev-vdW-DF2": 0.05, "PBE0-D3(BJ)": -0.35}}, "barrier_eV": {"r²SCAN+rVV10": 1.5, "r²SCAN": 1.49, "rev-vdW-DF2": 1.6, "PBE0-D3(BJ)": 1.45}, "r²SCAN+rVV10": {"zero-point_energies_to_add_eV": {"before the top": 0.14, "top": 0.08, "products": 0.1}, "top's_imaginary_wavenumber_with_the_rest_of_the_film_held_per_cm": 263, "bare_film": {"M's_neighbours_Å": "O 1.93, O 1.97, O 2.00, O 2.20", "X's_neighbours_Å": "Si 1.64, Mg 1.97, Mg 2.14", "angles_at_X_from_M_degrees": [91, 141], "distances_Å": {"M–X": 1.97}, "Bader_charges": {"M": 1.7, "X": -1.64}, "gap_at_Γ_eV": {"r²SCAN+rVV10": 4.46, "PBE0-D3(BJ)": 6.43}}, "before the top": {"distances_Å": {"M–X": 1.97, "M–Y": 2.11, "Y–H": 1.02, "X–H": 3.62}, "Bader_charges": {"M": 1.68, "X": -1.63, "Y": -1.4, "H": 0.43}, "Y's_neighbours_Å": "H 1.02, H 1.03, H 1.03, Mg 2.11", "other_bonds_changed": {"made": {"Mg–O": 1}, "parted": {"Mg(M)–O": 1, "Mg–O": 1}}, "gap_at_Γ_eV": {"r²SCAN+rVV10": 4.73, "PBE0-D3(BJ)": 6.68}}, "top": {"distances_Å": {"M–X": 2.11, "M–Y": 2.01, "Y–H": 2.51, "X–H": 0.98}, "Bader_charges": {"M": 1.68, "X": -1.43, "Y": -1.59, "H": 0.57}, "other_bonds_changed": {"made": {"Mg–O": 3, "Mg–N(Y)": 1}, "parted": {"Mg–O(X)": 1, "Mg(M)–O": 1}}, "gap_at_Γ_eV": {"r²SCAN+rVV10": 4.12, "PBE0-D3(BJ)": 6.0}}, "products": {"distances_Å": {"M–X": 2.08, "M–Y": 1.99, "Y–H": 4.03, "X–H": 0.97}, "Bader_charges": {"M": 1.67, "X": -1.5, "Y": -1.59, "H": 0.67}, "Y's_neighbours_Å": "H 1.02, H 1.03, Mg 1.99, Mg 2.07", "other_bonds_changed": {"made": {"Mg–O": 3, "Mg–N(Y)": 1}, "parted": {"Mg–O(X)": 1, "Mg(M)–O": 1}}, "gap_at_Γ_eV": {"r²SCAN+rVV10": 4.1, "PBE0-D3(BJ)": 5.97}}, "atoms_about_M_at_the_top_Å": "Mg(M) 0.00 0.00 0.00; O -0.92 -0.04 -1.69; N(Y) 0.13 -1.93 0.56; O -1.20 0.68 1.47; O(X) 1.79 0.46 1.02; H(H) 1.47 -0.15 1.71; H 0.20 -2.38 -0.36; H 1.03 -2.14 0.99; Mg -0.38 0.27 3.27; O -0.16 -2.64 -2.26; Si 3.39 -0.11 0.97; Mg -1.31 -2.78 1.77; O 3.39 -1.59 0.39; O -0.29 -1.83 3.49; O 4.26 0.91 0.02; O 2.22 -2.53 2.80; O 1.51 -0.28 4.28; Si 1.30 -1.91 3.97; O 3.95 -0.19 2.47; O -0.35 -4.48 1.94", "rates": {"25 °C": {"log10_prefactor_per_s": 13.5, "log10_rate_once_there_per_s": -11.8, "log10_rate_at_1_bar_per_s": -11.8, "its_range_over_the_methods": [-13.5, -10.9], "free_energy_of_reaction_eV": 0.31}, "400 °C": {"log10_prefactor_per_s": 13.2, "log10_rate_once_there_per_s": 2.0, "log10_rate_at_1_bar_per_s": 0.2, "its_range_over_the_methods": [-2.4, 1.1], "free_energy_of_reaction_eV": 0.93}, "900 °C": {"log10_prefactor_per_s": 13.2, "log10_rate_once_there_per_s": 6.7, "log10_rate_at_1_bar_per_s": 2.3, "its_range_over_the_methods": [0.8, 2.9], "free_energy_of_reaction_eV": 1.7}}}}, {"cell": 2, "atoms_M_and_X": [4, 56], "chosen_for": "a low top", "outcome": "The path has one saddle. The molecule rests on another atom than M, and the barrier includes its move from there, where it may split more easily. M and X stay bonded in the products.", "over_the_free_gas_and_the_bare_film_eV": {"before the top": {"r²SCAN+rVV10": -1.22, "r²SCAN": -0.94, "rev-vdW-DF2": -1.13, "PBE0-D3(BJ)": -1.2}, "top": {"r²SCAN+rVV10": -0.02, "r²SCAN": 0.27, "rev-vdW-DF2": 0.03, "PBE0-D3(BJ)": -0.02}, "products": {"r²SCAN+rVV10": -0.32, "r²SCAN": -0.02, "rev-vdW-DF2": -0.28, "PBE0-D3(BJ)": -0.31}}, "barrier_eV": {"r²SCAN+rVV10": 1.2, "r²SCAN": 1.21, "rev-vdW-DF2": 1.16, "PBE0-D3(BJ)": 1.18}, "r²SCAN+rVV10": {"zero-point_energies_to_add_eV": {"before the top": 0.14, "top": 0.05, "products": 0.09}, "top's_imaginary_wavenumber_with_the_rest_of_the_film_held_per_cm": 385, "bare_film": {"M's_neighbours_Å": "O 1.91, O 2.05, O 2.13, O 2.21, O 2.24", "X's_neighbours_Å": "Si 1.62, Mg 1.91, Mg 2.13", "angles_at_X_from_M_degrees": [88, 170], "distances_Å": {"M–X": 1.91}, "Bader_charges": {"M": 1.72, "X": -1.64}, "gap_at_Γ_eV": {"r²SCAN+rVV10": 4.24, "PBE0-D3(BJ)": 6.18}}, "before the top": {"distances_Å": {"M–X": 1.92, "M–Y": 3.41, "Y–H": 1.02, "X–H": 2.16}, "Bader_charges": {"M": 1.72, "X": -1.64, "Y": -1.32, "H": 0.47}, "Y's_neighbours_Å": "H 1.02, H 1.02, H 1.02, Mg 2.16", "other_bonds_changed": {"made": {"Mg–N(Y)": 1}, "parted": {"Mg–O": 1}}, "gap_at_Γ_eV": {"r²SCAN+rVV10": 4.42, "PBE0-D3(BJ)": 6.36}}, "top": {"distances_Å": {"M–X": 2.24, "M–Y": 2.17, "Y–H": 1.76, "X–H": 0.98}, "Bader_charges": {"M": 1.71, "X": -1.54, "Y": -1.56, "H": 0.66}, "other_bonds_changed": {"made": {"Mg–N(Y)": 1}, "parted": {"Mg–O": 1}}, "gap_at_Γ_eV": {"r²SCAN+rVV10": 4.49, "PBE0-D3(BJ)": 6.43}}, "products": {"distances_Å": {"M–X": 2.15, "M–Y": 2.07, "Y–H": 3.0, "X–H": 0.99}, "Bader_charges": {"M": 1.71, "X": -1.54, "Y": -1.51, "H": 0.67}, "Y's_neighbours_Å": "H 1.02, H 1.03, Mg 2.07, Mg 2.09", "other_bonds_changed": {"made": {"Mg–N(Y)": 1}, "parted": {"Mg–O": 1}}, "gap_at_Γ_eV": {"r²SCAN+rVV10": 4.52, "PBE0-D3(BJ)": 6.37}}, "atoms_about_M_at_the_top_Å": "Mg(M) 0.00 0.00 0.00; O 0.13 -1.33 1.56; H(H) 1.88 0.91 -0.08; O 0.10 -1.93 -0.84; O -2.09 -0.28 0.10; N(Y) 1.24 0.57 -1.68; O(X) 2.09 0.36 0.70; H 0.59 0.34 -2.45; O -1.00 1.09 2.09; Si 0.29 -2.64 0.66; H 1.50 1.54 -1.89; Si -2.37 0.30 1.66; Mg 1.74 -0.84 2.42; O 0.60 2.99 0.56; Mg 2.85 -0.81 -2.01; O -0.01 -1.43 -3.38; O 1.30 0.70 3.44; Si 3.77 0.20 0.76; O 4.01 -1.10 -0.29; O 3.79 -0.30 2.31; O 4.38 1.47 0.09", "rates": {"25 °C": {"log10_prefactor_per_s": 14.0, "log10_rate_once_there_per_s": -6.3, "log10_rate_at_1_bar_per_s": -6.3, "its_range_over_the_methods": [-6.5, -5.6], "free_energy_of_reaction_eV": 0.23}, "400 °C": {"log10_prefactor_per_s": 13.4, "log10_rate_once_there_per_s": 4.4, "log10_rate_at_1_bar_per_s": 4.2, "its_range_over_the_methods": [2.5, 4.3], "free_energy_of_reaction_eV": 0.87}, "900 °C": {"log10_prefactor_per_s": 13.2, "log10_rate_once_there_per_s": 8.1, "log10_rate_at_1_bar_per_s": 5.0, "its_range_over_the_methods": [3.7, 5.0], "free_energy_of_reaction_eV": 1.66}}}}, {"cell": 2, "atoms_M_and_X": [13, 68], "chosen_for": "low products", "outcome": "The path has one saddle. The barrier counts from another minimum of the molecule's, which lies 0.13 eV under the path's start. The products' lowest form is 0.14 eV under the path's own end. M and X stay bonded in the products.", "over_the_free_gas_and_the_bare_film_eV": {"before the top": {"r²SCAN+rVV10": -1.22, "r²SCAN": -0.94, "rev-vdW-DF2": -1.13, "PBE0-D3(BJ)": -1.2}, "top": {"r²SCAN+rVV10": 0.99, "r²SCAN": 1.29, "rev-vdW-DF2": 0.94, "PBE0-D3(BJ)": 1.05}, "products": {"r²SCAN+rVV10": -0.56, "r²SCAN": -0.27, "rev-vdW-DF2": -0.48, "PBE0-D3(BJ)": -0.55}}, "barrier_eV": {"r²SCAN+rVV10": 2.21, "r²SCAN": 2.23, "rev-vdW-DF2": 2.07, "PBE0-D3(BJ)": 2.25}, "r²SCAN+rVV10": {"zero-point_energies_to_add_eV": {"before the top": 0.12, "top": -0.04, "products": 0.07}, "top's_imaginary_wavenumber_with_the_rest_of_the_film_held_per_cm": 547, "bare_film": {"M's_neighbours_Å": "O 1.87, O 1.88, O 2.00, O 2.09", "X's_neighbours_Å": "Si 1.61, Mg 1.88, Mg 2.14", "angles_at_X_from_M_degrees": [118, 119], "distances_Å": {"M–X": 1.88}, "Bader_charges": {"M": 1.68, "X": -1.63}, "gap_at_Γ_eV": {"r²SCAN+rVV10": 4.24, "PBE0-D3(BJ)": 6.18}}, "before the top": {"distances_Å": {"M–X": 1.95, "M–Y": 2.16, "Y–H": 1.02, "X–H": 4.02}, "Bader_charges": {"M": 1.69, "X": -1.63, "Y": -1.32, "H": 0.42}, "Y's_neighbours_Å": "H 1.02, H 1.02, H 1.02, Mg 2.16", "other_bonds_changed": {"parted": {"Mg(M)–O": 1}}, "gap_at_Γ_eV": {"r²SCAN+rVV10": 4.42, "PBE0-D3(BJ)": 6.37}}, "top": {"distances_Å": {"M–X": 2.27, "M–Y": 2.23, "Y–H": 1.38, "X–H": 1.17}, "Bader_charges": {"M": 1.7, "X": -1.5, "Y": -1.5, "H": 0.54}, "other_bonds_changed": {"made": {"Mg–N(Y)": 1, "Mg(M)–O": 1}, "parted": {"Mg–O(X)": 1, "Mg(M)–O": 1}}, "gap_at_Γ_eV": {"r²SCAN+rVV10": 4.45, "PBE0-D3(BJ)": 6.39}}, "products": {"distances_Å": {"M–X": 2.12, "M–Y": 2.06, "Y–H": 4.04, "X–H": 0.98}, "Bader_charges": {"M": 1.7, "X": -1.51, "Y": -1.51, "H": 0.67}, "Y's_neighbours_Å": "H 1.02, H 1.03, Mg 2.06, Mg 2.09", "other_bonds_changed": {"made": {"Mg–N(Y)": 1}, "parted": {"Mg–O(X)": 1, "Mg(M)–O": 1}}, "gap_at_Γ_eV": {"r²SCAN+rVV10": 4.12, "PBE0-D3(BJ)": 5.96}}, "atoms_about_M_at_the_top_Å": "Mg(M) 0.00 0.00 0.00; H(H) -1.77 -0.69 -0.13; O 0.45 -0.37 -1.85; O 0.69 -1.26 1.57; O 0.62 1.21 1.71; N(Y) -2.14 0.61 0.16; O(X) -1.38 -1.75 -0.43; H -1.78 1.38 0.74; Si 0.14 -0.05 2.61; H -2.54 1.04 -0.68; O -1.45 -0.17 2.56; Si -2.89 -2.32 -0.50; Mg -3.27 -0.10 1.92; O -3.35 -2.02 1.08; O -3.75 -1.38 -1.47; O -3.45 -3.83 -0.80", "rates": {"25 °C": {"log10_prefactor_per_s": 15.1, "log10_rate_once_there_per_s": -22.3, "log10_rate_at_1_bar_per_s": -22.3, "its_range_over_the_methods": [-23.0, -19.8], "free_energy_of_reaction_eV": -0.05}, "400 °C": {"log10_prefactor_per_s": 13.8, "log10_rate_once_there_per_s": -2.8, "log10_rate_at_1_bar_per_s": -2.9, "its_range_over_the_methods": [-4.4, -2.1], "free_energy_of_reaction_eV": 0.54}, "900 °C": {"log10_prefactor_per_s": 13.4, "log10_rate_once_there_per_s": 3.8, "log10_rate_at_1_bar_per_s": 1.1, "its_range_over_the_methods": [-0.2, 1.3], "free_energy_of_reaction_eV": 1.27}}}}, {"cell": 3, "atoms_M_and_X": [8, 73], "chosen_for": "being typical", "outcome": "The path has one saddle. The barrier counts from another minimum of the molecule's, which lies 0.32 eV under the path's start. The molecule rests on another atom than M, and the barrier includes its move from there, where it may split more easily. With the rest of the film held, the reacting atoms have no unstable vibration at the top, so their softest stands in for it, and any rate is rougher. The products' lowest form is 0.15 eV under the path's own end.", "over_the_free_gas_and_the_bare_film_eV": {"before the top": {"r²SCAN+rVV10": 1.84, "r²SCAN": 2.13, "rev-vdW-DF2": 1.94, "PBE0-D3(BJ)": 1.78}, "top": {"r²SCAN+rVV10": 2.41, "r²SCAN": 2.7, "rev-vdW-DF2": 2.53, "PBE0-D3(BJ)": 2.32}, "products": {"r²SCAN+rVV10": 2.16, "r²SCAN": 2.47, "rev-vdW-DF2": 2.27, "PBE0-D3(BJ)": 2.15}}, "barrier_eV": {"r²SCAN+rVV10": 0.57, "r²SCAN": 0.57, "rev-vdW-DF2": 0.59, "PBE0-D3(BJ)": 0.55}, "r²SCAN+rVV10": {"zero-point_energies_to_add_eV": {"before the top": 0.17, "top": 0.13, "products": 0.12}, "bare_film": {"M's_neighbours_Å": "O 1.87, O 1.92, O 2.06, O 2.09, O 2.38", "X's_neighbours_Å": "Si 1.65, Mg 2.04, Mg 2.09, Mg 2.16", "angles_at_X_from_M_degrees": [91, 95, 104], "distances_Å": {"M–X": 2.09}, "Bader_charges": {"M": 1.69, "X": -1.65}, "gap_at_Γ_eV": {"r²SCAN+rVV10": 4.24, "PBE0-D3(BJ)": 6.2}}, "before the top": {"distances_Å": {"M–X": 2.08, "M–Y": 2.8, "Y–H": 1.02, "X–H": 3.06}, "Bader_charges": {"M": 1.69, "X": -1.65, "Y": -1.46, "H": 0.44}, "Y's_neighbours_Å": "H 1.01, H 1.02, H 1.06, Mg 2.03", "other_bonds_changed": {"made": {"Mg–O": 1, "Mg–N(Y)": 1}, "parted": {"Mg(M)–O": 1, "Mg–O": 1}}, "gap_at_Γ_eV": {"r²SCAN+rVV10": 3.98, "PBE0-D3(BJ)": 5.9}}, "top": {"distances_Å": {"M–X": 2.84, "M–Y": 2.74, "Y–H": 1.05, "X–H": 1.5}, "Bader_charges": {"M": 1.69, "X": -1.59, "Y": -1.47, "H": 0.5}, "other_bonds_changed": {"made": {"Mg–N(Y)": 1}, "parted": {"Mg–O(X)": 1}}, "gap_at_Γ_eV": {"r²SCAN+rVV10": 4.09, "PBE0-D3(BJ)": 6.03}}, "products": {"distances_Å": {"M–X": 3.25, "M–Y": 2.12, "Y–H": 3.38, "X–H": 0.99}, "Bader_charges": {"M": 1.68, "X": -1.51, "Y": -1.55, "H": 0.65}, "Y's_neighbours_Å": "H 1.02, H 1.03, Mg 2.02, Mg 2.12, Mg 2.17", "other_bonds_changed": {"made": {"Mg–N(Y)": 2, "Mg–O": 1}, "parted": {"Mg–O": 1}}, "gap_at_Γ_eV": {"r²SCAN+rVV10": 3.99, "PBE0-D3(BJ)": 5.93}}, "atoms_about_M_at_the_top_Å": "Mg(M) 0.00 0.00 0.00; O 1.61 -0.79 -0.56; O -0.31 0.65 1.76; O -0.74 0.32 -1.91; O -1.93 -1.07 -0.16; H(H) 1.06 2.00 -0.36; N(Y) 1.12 2.43 0.60; Si -2.13 -0.48 -1.70; O(X) 1.51 1.64 -1.75; H 1.75 1.90 1.20; H 0.26 2.65 1.08; O -2.16 1.97 -0.08; Si 0.83 0.64 2.94; Si 0.22 1.57 -2.70; Mg 3.09 0.63 -1.20; O 2.43 0.95 2.61; O -0.67 2.86 -2.54; Mg -1.19 3.64 -0.88; O -1.24 3.51 1.97; O 0.66 1.13 -4.19; O 3.70 2.44 -0.28; Mg 2.26 3.88 -0.12; O 3.41 0.13 -3.12; O 0.41 4.84 -0.21; O 2.39 4.71 1.62", "rates": {"25 °C": {"log10_prefactor_per_s": 13.4, "log10_rate_once_there_per_s": 3.9, "log10_rate_at_1_bar_per_s": -38.0, "its_range_over_the_methods": [-42.9, -36.6], "free_energy_of_reaction_eV": 2.75}, "400 °C": {"log10_prefactor_per_s": 13.3, "log10_rate_once_there_per_s": 9.1, "log10_rate_at_1_bar_per_s": -14.6, "its_range_over_the_methods": [-16.7, -13.9], "free_energy_of_reaction_eV": 3.4}, "900 °C": {"log10_prefactor_per_s": 13.3, "log10_rate_once_there_per_s": 10.8, "log10_rate_at_1_bar_per_s": -6.5, "its_range_over_the_methods": [-7.7, -6.1], "free_energy_of_reaction_eV": 4.22}}}, "doubts": ["Some of these results are doubtful; see the notes after them."], "notes_on_the_results": {"doubts": ["The path's own end is only 0.09 eV under its top, so the way on to the products' lowest form may pass higher."]}}, {"cell": 3, "atoms_M_and_X": [21, 84], "chosen_for": "being typical", "outcome": "The path has one saddle. M and X stay bonded in the products.", "over_the_free_gas_and_the_bare_film_eV": {"before the top": {"r²SCAN+rVV10": 0.71, "r²SCAN": 1.01, "rev-vdW-DF2": 0.88, "PBE0-D3(BJ)": 0.64}, "top": {"r²SCAN+rVV10": 2.08, "r²SCAN": 2.39, "rev-vdW-DF2": 2.22, "PBE0-D3(BJ)": 2.07}, "products": {"r²SCAN+rVV10": 1.32, "r²SCAN": 1.63, "rev-vdW-DF2": 1.5, "PBE0-D3(BJ)": 1.28}}, "barrier_eV": {"r²SCAN+rVV10": 1.37, "r²SCAN": 1.39, "rev-vdW-DF2": 1.34, "PBE0-D3(BJ)": 1.43}, "r²SCAN+rVV10": {"zero-point_energies_to_add_eV": {"before the top": 0.16, "top": 0.07, "products": 0.07}, "top's_imaginary_wavenumber_with_the_rest_of_the_film_held_per_cm": 636, "bare_film": {"M's_neighbours_Å": "O 1.94, O 1.96, O 2.01, O 2.02", "X's_neighbours_Å": "Si 1.61, Mg 1.96, Mg 2.25, Mg 2.37", "angles_at_X_from_M_degrees": [90, 95, 156], "distances_Å": {"M–X": 1.96}, "Bader_charges": {"M": 1.69, "X": -1.64}, "gap_at_Γ_eV": {"r²SCAN+rVV10": 4.24, "PBE0-D3(BJ)": 6.2}}, "before the top": {"distances_Å": {"M–X": 2.0, "M–Y": 2.44, "Y–H": 1.03, "X–H": 1.6}, "Bader_charges": {"M": 1.7, "X": -1.6, "Y": -1.46, "H": 0.47}, "Y's_neighbours_Å": "H 1.02, H 1.03, H 1.03, Mg 2.16, Mg 2.44", "other_bonds_changed": {"made": {"Mg–O": 3, "Mg–N(Y)": 1, "O–Si": 1}, "parted": {"Mg–O": 2, "Mg–O(X)": 1}}, "gap_at_Γ_eV": {"r²SCAN+rVV10": 4.21, "PBE0-D3(BJ)": 6.17}}, "top": {"distances_Å": {"M–X": 2.6, "M–Y": 2.17, "Y–H": 2.06, "X–H": 0.98}, "Bader_charges": {"M": 1.7, "X": -1.49, "Y": -1.58, "H": 0.61}, "other_bonds_changed": {"made": {"Mg–O": 2, "Mg–N(Y)": 2, "O–Si": 1}, "parted": {"Mg–O": 2, "Mg–O(X)": 1}}, "gap_at_Γ_eV": {"r²SCAN+rVV10": 3.8, "PBE0-D3(BJ)": 5.68}}, "products": {"distances_Å": {"M–X": 2.12, "M–Y": 2.13, "Y–H": 3.52, "X–H": 1.06}, "Bader_charges": {"M": 1.7, "X": -1.56, "Y": -1.56, "H": 0.65}, "Y's_neighbours_Å": "H 1.01, H 1.02, Mg 2.11, Mg 2.12, Mg 2.13", "other_bonds_changed": {"made": {"Mg–O": 2, "Mg–N(Y)": 2, "O–Si": 1}, "parted": {"Mg–O": 2, "Mg–O(X)": 1}}, "gap_at_Γ_eV": {"r²SCAN+rVV10": 3.61, "PBE0-D3(BJ)": 5.5}}, "atoms_about_M_at_the_top_Å": "Mg(M) 0.00 0.00 0.00; O -1.81 0.73 0.21; O 0.39 -1.72 1.01; O 0.90 1.86 -0.33; H(H) 0.51 0.79 -1.89; N(Y) 1.77 -0.63 -1.08; O -1.34 -1.79 -0.97; H 1.25 -1.19 -1.76; O(X) -0.11 0.44 -2.56; Si -0.65 -2.68 0.23; Mg 2.35 -1.82 0.62; H 2.71 -0.76 -1.44; Mg 2.62 1.41 -1.18; Si 0.10 3.25 -0.40; Mg -1.25 -1.46 -3.01; O 3.55 0.75 0.74; O -2.65 -0.06 -2.66; Si 0.47 0.73 -4.06; O 4.21 -1.68 -0.17; O 2.07 0.40 -4.04; O 4.34 0.62 -1.47; O -0.45 -0.37 -4.84; O 0.30 2.23 -4.49", "rates": {"25 °C": {"log10_prefactor_per_s": 14.5, "log10_rate_once_there_per_s": -8.6, "log10_rate_at_1_bar_per_s": -31.3, "its_range_over_the_methods": [-36.6, -31.0], "free_energy_of_reaction_eV": 1.87}, "400 °C": {"log10_prefactor_per_s": 14.1, "log10_rate_once_there_per_s": 3.8, "log10_rate_at_1_bar_per_s": -11.2, "its_range_over_the_methods": [-13.5, -11.0], "free_energy_of_reaction_eV": 2.52}, "900 °C": {"log10_prefactor_per_s": 14.0, "log10_rate_once_there_per_s": 8.1, "log10_rate_at_1_bar_per_s": -4.1, "its_range_over_the_methods": [-5.4, -4.0], "free_energy_of_reaction_eV": 3.35}}}}], "run_times": ["r²SCAN+rVV10 relaxation of the film alone, in VASP, 3 runs (110 atoms): 172 to 231 s each on 16 vCPUs (AMD EPYC).", "a search for the reaction's paths with the learned potential PET-MAD and D3(BJ), 3 runs (114 atoms): 7,221 to 8,770 s each on 8 vCPUs (AMD EPYC).", "r²SCAN+rVV10 search for the saddle and its two sides, in VASP, with the learned potential PET-MAD choosing the steps, 6 runs (114 atoms): 1,337 to 2,691 s each on 16 vCPUs (AMD EPYC).", "r²SCAN+rVV10 relaxation of the products, in VASP, with the learned potential PET-MAD choosing the steps, 6 runs (114 atoms): 216 to 392 s each on 16 vCPUs (AMD EPYC).", "single points in r²SCAN+rVV10, then rev-vdW-DF2, then r²SCAN, then PBE0-D3(BJ), in VASP, 22 runs (4 to 114 atoms): 165 to 1,818 s each on 16 vCPUs (AMD EPYC, Intel Xeon).", "r²SCAN+rVV10 vibrations of the reacting atoms, by finite differences, in VASP, 24 runs (110 to 114 atoms): 417 to 2,974 s each on 16 vCPUs (AMD EPYC, Intel Xeon).", "r²SCAN+rVV10 single points with no spin, opposed spins and as a triplet, in VASP, 12 runs (114 atoms): 528 to 2,495 s each on 16 vCPUs (AMD EPYC, Intel Xeon).", "r²SCAN+rVV10 relaxation of the film once the gas is taken out, in VASP, with the learned potential PET-MAD choosing the steps, 6 runs (110 atoms): 267 to 677 s each on 16 vCPUs (AMD EPYC, Intel Xeon).", "r²SCAN+rVV10 relaxation and vibrations of the free gas, in VASP (4 atoms): 650 s on 16 vCPUs (Intel Xeon)."]}